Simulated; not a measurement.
{"material": "amorphous SiO₂/largely crystalline HfO₂ with an oxide layer of 75% B and 25% Ce", "family": "dipole layers between amorphous silica and largely crystalline hafnia", "design": {"dopant": "B", "codopant": "Ce", "share": 25}, "added_cations_1e14_per_cm2": {"B": 5.44, "Ce": 1.81}, "method": "Learned potentials made this structure. NEP89 quenched the two films, and PET-MAD relaxed them, and then, with every mass set to 25 u, melted the middle of the stack at 5000 K, held it at 3200 K for 4.5 ps, cooled it to 1400 K in 9 ps and then to 100 K, and relaxed it. r²SCAN at 500 eV (PAW, Γ point, dipole correction) then relaxed it for up to 12 steps, towards 0.12 eV/Å. Atoms tagged 0 stayed where the potentials put them, and those tagged 2 moved as one body. The undoped stacks' and crystalline oxides' values were calculated beforehand in the DFT code, with the same PAW files. A threshold shift is the vacuum step of a blank, which is the same stack with a layer of HfO₂, less this stack's.", "check_against_measurements": "This method missed its check: for six elements, differences between mean shifts were 0.32 V off, where 0.25 was allowed and predicting no change gives 0.44. That supports a large change's direction, and not its size. The other quantities are unchecked. No measured shift was compared for B. No measured shift was compared for Ce.", "limits": "There is no silicon channel, gate metal or fixed charge, and the layer was put at the interface by hand. The potentials have no explicit long-range electrostatics. PET-MAD's energies favour large dipoles more than r²SCAN's do, so it probably exaggerates differences between layers. The slab's free faces can set its gap. The melt's height is fixed by an assumed volume for each oxide, which the added thickness mostly repeats.", "note": "This is one small glass. Its step scatters from glass to glass by 0.6 to 1.2 V, depending on the layer, so only the mean of many is a prediction. A state's shares are as the DFT code divides it among the atoms, and another division would give other shares.", "zero_of_the_shifts": "The blank only adds HfO₂ to HfO₂, which should shift nothing, yet its vacuum step lies 0.26 ± 0.05 V from that of the stack with no layer, for an unknown cause. So the zero of these shifts is unsure by about that much, and those from the blank were mostly more negative than the measured ones.", "threshold_shift_of_all_cells_V": {"mean": -0.508, "standard_error": 0.073, "cells": 122, "mean_from_the_stack_with_no_layer": -0.241}, "r2SCAN": {"vacuum_step_hafnia_less_silica_eV": -1.04, "slab_gap_eV": 1.186, "highest_filled_state_shares": {"O": 0.95, "Si": 0.0, "Hf": 0.05, "B": 0.0, "Ce": 0.0}, "lowest_empty_state_shares": {"O": 0.05, "Si": 0.0, "Hf": 0.0, "B": 0.0, "Ce": 0.95}, "threshold_shift_V": -0.64, "largest_force_left_eV_per_angstrom": 0.807, "dopants": {"B": {"effective_coordination_number": 2.95, "oxygen_bond_angstrom": 1.37, "share_of_its_oxygens_on_Si": 0.27, "share_of_its_oxygens_on_Hf": 0.47}, "Ce": {"effective_coordination_number": 6.15, "oxygen_bond_angstrom": 2.295, "share_of_its_oxygens_on_Si": 0.08, "share_of_its_oxygens_on_Hf": 0.85}}, "Si_O_Si_bridges": 43, "oxygens_on_one_Si": 10, "O_O_bonds": 0}, "structure_from_the_learned_potentials": {"cell_angstrom": [10.5, 10.5, 29.0], "elements": "O O Si O O Si O Si Si O O O Si O O O O O O O O O O Si O O O O O Si Si O Si Si O O O O Si O O O O Si Si O Si Si Si O O Si Si O Si O O O Si O O O Si O Si O O Si O O O Si O O Hf O O O Hf O Hf O O O O O O Hf O O Hf O O O O O Hf O Hf O Hf O Hf O Hf Hf O Hf Hf Hf O Hf O O Hf O O Hf O Hf O Hf O O O O O O O O Hf Hf O Hf O O O O Hf O Hf O O O B O B O O B O O B B B O O O O O Ce O Ce O O", "tags": "101110010000011110111100011001100101111000100010100000101101001000011010121221211211122112111121122211222212222121212122112212211112111222211212111111111111111111111", "positions_angstrom": [[6.77, 7.607, 11.475], [4.267, 9.809, 8.896], [1.166, 1.549, 11.28], [10.148, 3.316, 13.801], [0.871, 8.423, 12.919], [1.011, 0.326, 6.848], [6.202, 9.382, 6.975], [8.789, 0.468, 11.577], [4.406, 6.244, 7.317], [1.91, 1.123, 5.747], [3.037, 5.492, 7.708], [6.726, 3.792, 5.287], [10.164, 8.204, 6.736], [0.981, 6.177, 10.242], [10.242, 0.896, 10.872], [3.04, 9.948, 12.982], [8.518, 3.356, 11.735], [7.624, 4.59, 7.706], [2.315, 8.998, 10.616], [0.007, 6.101, 17.067], [1.4, 1.485, 12.887], [2.363, 1.038, 10.315], [8.337, 10.475, 7.966], [10.288, 6.881, 9.277], [7.386, 8.302, 9.014], [1.857, 3.905, 9.39], [8.6, 9.422, 11.25], [5.408, 3.419, 7.569], [9.9, 5.67, 8.271], [2.358, 8.696, 12.268], [5.787, 9.875, 14.528], [10.489, 1.35, 7.554], [3.357, 1.663, 6.274], [1.734, 4.788, 10.723], [8.288, 2.269, 6.634], [1.091, 3.288, 11.486], [3.233, 5.037, 11.345], [2.437, 3.025, 14.261], [7.952, 8.133, 10.514], [9.252, 4.658, 5.784], [2.946, 2.609, 7.555], [0.332, 9.541, 6.122], [5.068, 8.705, 15.406], [2.288, 4.052, 7.883], [7.985, 3.82, 6.315], [8.599, 2.178, 9.27], [7.697, 2.673, 10.508], [4.647, 9.438, 7.354], [2.726, 10.131, 9.489], [0.233, 6.815, 6.101], [1.908, 10.267, 8.073], [6.268, 4.406, 8.559], [8.918, 1.454, 7.872], [4.84, 5.424, 5.951], [1.176, 3.398, 13.263], [10.433, 8.205, 8.35], [3.149, 7.309, 12.572], [6.54, 3.692, 9.989], [7.622, 9.087, 7.629], [9.147, 7.07, 10.393], [4.16, 0.255, 6.501], [5.475, 5.844, 8.526], [8.749, 2.694, 13.243], [4.175, 7.852, 7.107], [10.364, 5.351, 6.739], [8.543, 8.26, 6.576], [1.026, 4.237, 6.882], [3.01, 5.722, 12.85], [6.105, 9.255, 13.044], [4.233, 2.712, 5.357], [7.376, 1.177, 11.076], [5.255, 3.833, 5.973], [0.761, 7.16, 15.008], [6.635, 0.853, 23.652], [6.746, 2.518, 19.638], [6.638, 4.352, 23.662], [1.384, 0.85, 23.653], [0.118, 7.913, 19.964], [2.68, 9.593, 23.284], [0.392, 0.837, 20.0], [6.663, 6.279, 19.589], [9.405, 2.6, 21.893], [8.295, 4.296, 16.593], [2.8, 10.337, 18.476], [7.487, 2.989, 14.163], [9.077, 7.852, 23.705], [6.683, 6.099, 21.701], [1.368, 2.661, 19.602], [8.529, 5.773, 18.93], [6.68, 9.602, 21.695], [9.691, 4.372, 18.081], [5.365, 0.916, 20.014], [1.352, 4.917, 15.592], [8.345, 1.347, 16.499], [6.684, 2.609, 21.699], [8.52, 2.894, 18.904], [1.358, 9.395, 19.53], [1.432, 6.096, 21.701], [2.682, 2.596, 23.286], [6.636, 7.854, 23.654], [9.367, 0.949, 18.35], [5.358, 4.292, 15.996], [7.932, 9.599, 23.279], [4.152, 9.595, 21.893], [0.018, 0.85, 22.179], [7.932, 2.598, 23.283], [2.558, 10.086, 15.766], [7.932, 6.099, 23.286], [2.681, 6.094, 23.288], [0.017, 7.849, 22.18], [3.825, 7.846, 23.711], [2.961, 0.899, 14.386], [3.83, 4.345, 23.713], [8.942, 1.059, 13.079], [5.266, 7.847, 22.183], [7.832, 8.118, 19.497], [4.154, 6.097, 21.9], [6.988, 3.046, 16.076], [1.384, 7.846, 23.656], [0.021, 4.35, 22.183], [5.929, 4.373, 19.959], [6.466, 9.624, 19.433], [9.077, 0.847, 23.704], [9.404, 9.6, 21.887], [6.026, 6.628, 17.719], [3.825, 0.841, 23.706], [1.434, 2.606, 21.699], [5.426, 7.906, 20.081], [0.271, 4.272, 19.918], [7.903, 0.627, 19.68], [3.228, 4.202, 15.888], [5.271, 4.349, 22.187], [6.004, 2.224, 17.753], [4.157, 1.358, 18.096], [7.988, 9.792, 17.472], [4.157, 2.599, 21.899], [1.43, 9.597, 21.697], [9.08, 4.348, 23.706], [5.266, 0.847, 22.181], [3.447, 2.227, 16.399], [3.603, 8.959, 16.973], [1.388, 4.349, 23.661], [5.194, 9.924, 17.819], [9.405, 6.099, 21.897], [0.195, 7.763, 13.912], [0.037, 9.736, 18.042], [0.689, 6.045, 15.855], [3.592, 6.92, 16.461], [3.872, 5.321, 14.14], [6.629, 8.045, 12.75], [0.284, 2.504, 17.883], [2.831, 5.177, 17.784], [8.268, 7.431, 14.542], [2.925, 6.506, 17.646], [7.812, 0.073, 16.36], [7.057, 7.204, 13.792], [4.949, 0.747, 14.464], [8.132, 7.27, 15.857], [7.227, 10.204, 15.203], [2.512, 7.684, 18.324], [9.315, 7.795, 18.066], [3.25, 2.642, 19.225], [5.815, 6.459, 15.754], [9.325, 7.759, 13.761], [1.448, 5.085, 12.939]]}, "structure_after_r2SCAN": {"cell_angstrom": [10.5, 10.5, 29.0], "elements": "O O Si O O Si O Si Si O O O Si O O O O O O O O O O Si O O O O O Si Si O Si Si O O O O Si O O O O Si Si O Si Si Si O O Si Si O Si O O O Si O O O Si O Si O O Si O O O Si O O Hf O O O Hf O Hf O O O O O O Hf O O Hf O O O O O Hf O Hf O Hf O Hf O Hf Hf O Hf Hf Hf O Hf O O Hf O O Hf O Hf O Hf O O O O O O O O Hf Hf O Hf O O O O Hf O Hf O O O B O B O O B O O B B B O O O O O Ce O Ce O O", "tags": "101110010000011110111100011001100101111000100010100000101101001000011010121221211211122112111121122211222212222121212122112212211112111222211212111111111111111111111", "positions_angstrom": [[6.774, 7.689, 11.507], [4.267, 9.809, 8.896], [1.156, 1.548, 11.283], [10.1, 3.405, 13.758], [0.773, 8.69, 12.705], [1.011, 0.326, 6.848], [6.202, 9.382, 6.975], [8.78, 0.495, 11.58], [4.406, 6.244, 7.317], [1.91, 1.123, 5.747], [3.037, 5.492, 7.708], [6.726, 3.792, 5.287], [10.164, 8.204, 6.736], [0.989, 6.219, 10.205], [10.233, 0.9, 10.871], [3.015, 10.013, 13.001], [8.506, 3.387, 11.688], [7.624, 4.59, 7.706], [2.333, 9.046, 10.571], [-0.055, 6.626, 16.821], [1.344, 1.506, 12.899], [2.359, 1.07, 10.307], [8.337, 10.475, 7.966], [10.288, 6.881, 9.277], [7.386, 8.302, 9.014], [1.823, 3.922, 9.378], [8.604, 9.448, 11.234], [5.408, 3.419, 7.569], [9.9, 5.67, 8.271], [2.333, 8.815, 12.21], [5.701, 10.0, 14.49], [10.489, 1.35, 7.554], [3.357, 1.663, 6.274], [1.71, 4.821, 10.71], [8.288, 2.269, 6.634], [1.062, 3.276, 11.44], [3.249, 5.121, 11.215], [2.366, 3.172, 14.164], [7.959, 8.154, 10.511], [9.252, 4.658, 5.784], [2.946, 2.609, 7.555], [0.332, 9.541, 6.122], [5.046, 8.737, 15.307], [2.288, 4.052, 7.883], [7.985, 3.82, 6.315], [8.599, 2.178, 9.27], [7.679, 2.674, 10.49], [4.647, 9.438, 7.354], [2.739, 10.175, 9.473], [0.233, 6.815, 6.101], [1.908, 10.267, 8.073], [6.268, 4.406, 8.559], [8.918, 1.454, 7.872], [4.84, 5.424, 5.951], [1.111, 3.454, 13.173], [10.433, 8.205, 8.35], [3.037, 7.396, 12.515], [6.516, 3.684, 9.98], [7.622, 9.087, 7.629], [9.135, 7.069, 10.392], [4.16, 0.255, 6.501], [5.475, 5.844, 8.526], [8.701, 2.768, 13.208], [4.175, 7.852, 7.107], [10.364, 5.351, 6.739], [8.543, 8.26, 6.576], [1.026, 4.237, 6.882], [2.987, 5.803, 12.695], [6.088, 9.41, 13.0], [4.233, 2.712, 5.357], [7.36, 1.188, 11.07], [5.255, 3.833, 5.973], [0.856, 7.414, 14.726], [6.509, 1.612, 23.412], [6.518, 3.147, 19.357], [6.512, 5.111, 23.422], [1.258, 1.61, 23.413], [0.151, 8.704, 19.701], [2.554, 10.352, 23.044], [0.27, 1.689, 19.749], [6.509, 6.984, 19.38], [9.28, 3.36, 21.653], [7.942, 5.072, 16.208], [2.862, 10.28, 18.44], [7.438, 3.145, 14.099], [8.951, 8.612, 23.465], [6.558, 6.858, 21.461], [1.311, 3.539, 19.272], [8.298, 6.435, 18.58], [6.554, 10.362, 21.455], [9.461, 5.039, 17.772], [5.303, 1.499, 19.796], [1.241, 5.197, 15.468], [8.321, 1.703, 16.244], [6.558, 3.368, 21.459], [8.132, 3.544, 18.241], [1.212, 10.34, 19.38], [1.306, 6.856, 21.461], [2.556, 3.356, 23.046], [6.51, 8.613, 23.414], [9.273, 1.658, 18.145], [5.286, 4.48, 15.877], [7.806, 10.358, 23.039], [4.026, 10.354, 21.653], [-0.108, 1.61, 21.939], [7.807, 3.358, 23.043], [2.728, 10.081, 15.859], [7.806, 6.858, 23.046], [2.555, 6.853, 23.048], [-0.109, 8.608, 21.94], [3.7, 8.606, 23.471], [2.883, 0.959, 14.454], [3.704, 5.104, 23.473], [8.905, 1.128, 13.074], [5.14, 8.606, 21.943], [7.824, 8.709, 19.435], [4.029, 6.856, 21.66], [6.987, 3.406, 16.01], [1.258, 8.605, 23.416], [-0.105, 5.109, 21.943], [5.786, 5.059, 19.674], [6.504, 10.268, 19.265], [8.951, 1.606, 23.464], [9.278, 10.36, 21.647], [5.662, 7.417, 17.586], [3.699, 1.6, 23.466], [1.309, 3.366, 21.459], [5.344, 8.637, 19.87], [-0.027, 5.015, 19.624], [7.859, 1.433, 19.522], [3.121, 4.428, 15.704], [5.145, 5.108, 21.947], [5.801, 2.538, 17.536], [4.024, 1.496, 17.87], [7.862, 10.327, 17.465], [4.031, 3.358, 21.659], [1.304, 10.357, 21.457], [8.954, 5.107, 23.466], [5.14, 1.606, 21.941], [3.268, 2.379, 16.249], [3.797, 8.867, 17.064], [1.262, 5.108, 23.421], [5.208, 10.258, 17.651], [9.279, 6.859, 21.657], [0.171, 8.139, 13.795], [-0.066, 10.497, 17.786], [0.678, 6.4, 15.654], [3.574, 6.5, 16.324], [3.864, 5.375, 13.946], [6.655, 8.212, 12.75], [0.096, 3.224, 17.649], [2.53, 5.021, 17.844], [8.263, 7.925, 14.63], [2.904, 6.336, 17.587], [7.705, 0.458, 16.254], [7.161, 7.463, 13.832], [4.846, 0.856, 14.411], [8.084, 7.853, 15.937], [7.112, 10.441, 15.171], [2.717, 7.513, 18.215], [9.311, 8.437, 17.944], [3.018, 2.588, 19.112], [5.904, 6.557, 15.697], [9.312, 8.364, 13.905], [1.411, 5.137, 12.723]]}, "run_times": ["melt and quench of 2 cells with the learned potential PET-MAD, 64 runs (165 atoms): 2,127 to 4,550 s each on 4 vCPUs (AMD EPYC, Intel Xeon).", "r²SCAN relaxation, 126 runs (165 atoms): 375 to 9,217 s each on 16 vCPUs (AMD EPYC, Intel Xeon).", "HSE06 single point, 3 runs (165 atoms): 893 to 955 s each on 16 vCPUs (Intel Xeon).", "r²SCAN relaxation, with no result as it passed its time limit: 21,604 s on 16 vCPUs (Intel Xeon)."]}